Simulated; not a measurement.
{"formula": "Pu3SeI7", "space_group": "P3m1", "property": "Bader charges", "method": {"name": "r²SCAN+rVV10, with Bader's analysis of the density", "program": "our DFT code", "known_error": "In our tests on over 100 crystals, our DFT code's and VASP's mean charges of an element differed by 0.01 e in the median, and by about 0.3 e at most, in perchlorates, where our DFT code's match a calculation with all the electrons."}, "notes": ["A Bader charge is not an oxidation state: in a salt it's usually smaller, and in an alloy it also counts how the atoms share the space.", "Our own script averages the atoms' charges, and gives any maximum of the density on a bond between two like atoms of a non-metal or metalloid to those atoms.", "The values leave out spin–orbit coupling.", "The remaining notes are on the crystal's structure and ground state.", "A partly filled 5f shell has several states in r²SCAN, and a calculation can end in one that is up to 0.1 eV per atom above the lowest, with another gap and another ranking of the magnetic orders.", "r²SCAN puts the filled 5f levels of plutonium too high and the empty ones too low, so the real gap may be much wider than r²SCAN's, as it was by 1.5 to 2 eV in our tests of three dioxides.", "With spin–orbit coupling a gap in r²SCAN+rVV10 is usually too narrow, so it needn't be nearer the real one than the gap without.", "r²SCAN+rVV10 can choose the wrong magnetic order, or give one to a crystal that really has none."], "caution": "The crystal's structure or ground state is in some doubt; see the notes after the results.", "structure": {"cell": {"a": 8.822, "c": 6.857}, "sites": [["Pu", "3d", 0.1599, 0.8401, 0], ["Se", "1a", 0, 0, 0.2073], ["I", "1b", "1/3", "2/3", 0.7323], ["I", "3d", 0.5, 0.5, 0.2472], ["I", "3d", 0.8346, 0.1654, 0.7313]], "relaxed_in": "r²SCAN+rVV10", "starting_structure": "a calculated one from the Alexandria database"}, "values": {"mean_charges_e": {"Pu": 1.74, "Se": -1.08, "I": -0.59}, "mean_basin_volumes_Å3": {"Pu": 22.6, "Se": 40.5, "I": 50.1}}, "ground_state": {"method": "r²SCAN+rVV10", "program": "our DFT code", "energy_above_hull_meV_per_atom": 45, "magnetic_order": "ferromagnetic", "kind_of_order_is_decided_in_this_method": false}, "notes_on_the_results": {"notes": ["The remaining notes are on the crystal's structure and ground state.", "The ground state's moments on plutonium are the spins alone, without the orbital moments that spin–orbit coupling brings. The real moments on plutonium, and their order, may be quite different, or they may vanish.", "The magnetic order is undecided, since the lowest states are too close to rank with confidence."]}, "run_times": {"this_property": ["Our DFT code, r²SCAN+rVV10 single point with Bader charges (11 atoms, 150 k-points, spin-polarised): 3.4 min on 16 vCPUs (Intel Xeon)."]}}